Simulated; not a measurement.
{"formula": "Ca8AsP3I4", "space_group": "R-3m", "property": "relaxed structure and formation energy", "method": {"name": "r²SCAN+rVV10", "program": "dft"}, "notes": ["A learned potential took the relaxation's first steps, and DFT finished it. No distortion of lower symmetry was looked for, except any that an order of spins or orbitals brings, so the crystal may be unstable against one.", "The values with spin–orbit coupling rest on a further run, with no atom moved. All the others leave it out.", "The hull is built from a list of measured and predicted phases of these elements, in the same method. Most of those were relaxed by a learned potential and then loosely by DFT, which in a few left the potential's cell as it was.", "A label such as Ca1 counts that element's sites, in the structure's order.", "Our list of phases has no other structure of this formula, so none was compared.", "The gap in r²SCAN+rVV10 is typically 20 to 30% too narrow, by our tests."], "caution": "Some of these results are doubtful; see the notes after them.", "structure": {"cell": {"a": 8.6, "c": 22.118}, "sites": [["Ca", "6c", 0, 0, 0.2697], ["Ca", "18h", 0.1648, 0.8352, 0.6026], ["As", "3a", 0, 0, 0], ["P", "9e", 0.5, 0, 0], ["I", "3b", 0, 0, 0.5], ["I", "9d", 0.5, 0, 0.5]], "relaxed_in": "r²SCAN+rVV10", "before_relaxation": {"source": "a calculated one from the Alexandria database", "space_group": "R-3m", "cell": {"a": 8.659, "c": 22.453}, "sites": [["Ca", "6c", 0, 0, 0.2705], ["Ca", "18h", 0.1644, 0.8356, 0.6033], ["As", "3a", 0, 0, 0], ["P", "9e", 0.5, 0, 0], ["I", "3b", 0, 0, 0.5], ["I", "9d", 0.5, 0, 0.5]]}}, "values": {"formation_energy_eV_per_atom": -1.648, "energy_above_hull_meV_per_atom": 1, "cohesive_energy_eV_per_atom": 3.97, "band_gap_eV": 1.83, "density_g_per_cm3": 3.5, "volume_Å3_per_atom": 29.52, "magnetic_order": "none", "formation_energy_with_spin_orbit_eV_per_atom": -1.64, "band_gap_with_spin_orbit_eV": 1.77, "dimensions_of_bonding": 3, "is_polar": false, "nearest_neighbours_Å": {"Ca–P": 2.85, "Ca–As": 2.88, "Ca–I": 3.34}, "neighbours": {"Ca1": "3 P at 2.85 Å and 3 I at 3.37 Å [CaP₃I₃ octahedron, angles 79 to 98°]", "Ca2": "2 P at 2.85 Å, 1 As at 2.88 Å and 3 I (1 at 3.34 and 2 at 3.37 Å) [CaP₂AsI₃ octahedron, angles 79 to 98°]", "As": "6 Ca at 2.88 Å", "P": "6 Ca at 2.85 Å", "I1": "6 Ca at 3.34 Å", "I2": "6 Ca at 3.37 Å"}, "shortest_distances_of_other_pairs_Å": {"Ca–Ca": 3.74}, "lowest_mixture_of_other_formulas": [{"formula": "Ca2PI", "space_group": "R-3m", "share_of_atoms": 0.75, "formation_energy_eV_per_atom": -1.647, "structure_is_from": "the Materials Project"}, {"formula": "Ca2AsI", "space_group": "R-3m", "share_of_atoms": 0.25, "formation_energy_eV_per_atom": -1.653, "structure_is_from": "the Materials Project"}], "energy_above_that_mixture_meV_per_atom": 1}, "notes_on_the_results": {"notes": ["Through its 3 P and 3 I, Ca1 shares edges with 12 Ca, and corners with 6 Ca (Ca–P/I–Ca 180°). Through its 1 As, 2 P and 3 I, Ca2 shares edges with 12 Ca, and corners with 6 Ca (Ca–P/As/I–Ca 180°).", "The formation energy is relative to fcc Ca, grey As, black P (measured enthalpies usually start from red P or else from white P, which lies higher) and solid I₂.", "No moments survive from a start with parallel spins.", "Whether the band gap is direct is left open, since the calculated cell is nearly 4 copies of a smaller one, whose bands it folds together."], "on_the_method": {"known_error": "On compounds with a large volume per atom in our tests, it missed measured formation enthalpies by 0.06 eV per atom and volumes by 1.7% on average. Its competing phases and elements may have used any of our builds. Put on one zero, their energies agreed within 0.13 meV per atom in nine of ten, but about one magnetic run in fifty ended in another state."}}, "run_times": {"relaxation_and_ground_state": ["The learned potential PET-MAD, first guess at the structure, which DFT may not use (16 atoms): 8 s on 4 vCPUs (Intel Xeon).", "r²SCAN+rVV10 single point, 2 runs (16 atoms): 14 s (16 k-points) and 15 s (25 k-points, spin-polarised) on 4 vCPUs (Intel Xeon).", "r²SCAN+rVV10 single point (16 atoms, 108 k-points): 9 s on 16 vCPUs (Intel Xeon).", "r²SCAN+rVV10 relaxation (16 atoms, 25 k-points, 5 steps): 12 s on 16 vCPUs (Intel Xeon).", "r²SCAN+rVV10 single point with band energies (16 atoms, 25 k-points, bands at 35 k-points): 10 s on 16 vCPUs (AMD EPYC).", "r²SCAN+rVV10 single point with band energies (16 atoms, 25 k-points, bands at 3 k-points): 16 s on 4 vCPUs (Intel Xeon).", "r²SCAN+rVV10+SOC single point with band energies (16 atoms, 16 k-points, bands at 8 k-points): 9 s on 16 vCPUs (AMD EPYC).", "Together these used 14 vCPU-minutes."]}}